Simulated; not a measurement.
{"formula": "SrNb(PO4)2", "space_group": "C2/m", "property": "magnetic ordering temperature, exchange couplings and magnons", "method": {"name": "r²SCAN fit to collinear orders' energies, with a classical Monte Carlo", "program": "The DFT code and UppASD 6.0.2", "known_error": "On insulators in our tests, it came within a quarter of the measured ordering temperature for 8 of 17, and was mostly too high."}, "notes": ["The couplings are from the energies of collinear orders, with the relaxed crystal held. 10 runs were made, in cells of up to 24 atoms. The k-meshes have 60 to 72 points.", "They are fitted to E = −Σ J e·e over pairs of unit vectors, so a positive J favours parallel spins. There are 5 couplings, out to 9.2 Å, which take in those of longer bonds. The fit has no separate term for 3 bonds within that reach, the shortest at 8.21 Å, so their couplings are either missing or taken in by others. They have as many terms as there are energies, so nothing tests the fit.", "The Curie–Weiss temperature is much rougher than an ordering temperature, and can have the wrong sign where couplings compete.", "A coupling's neighbours are the number of such pairs that an atom of its first site has, on average.", "With the same couplings, quantum spins S would have mean-field and Curie–Weiss temperatures (S + 1)/S times as large as these classical ones.", "The remaining notes are on the crystal's structure and ground state.", "r²SCAN can choose the wrong magnetic order, or give one to a crystal that really has none."], "caution": "Some of these results are doubtful; see the notes after them.", "values": {"neel_temperature_K": 5.1, "mean_field_temperature_K": 39, "curie_weiss_temperature_K": -37, "model_keeps_the_order": true, "magnon_bandwidth_meV": 21, "fastest_magnon_speed_km_per_s": 16, "mean_spins_with_what_they_induce_μB": {"Nb": 1.0}, "chief_couplings": [{"pair": "Nb–Nb", "distance_Å": 4.89, "neighbours": 4, "spins": "half opposed", "J_meV": 0.09}, {"pair": "Nb–Nb", "distance_Å": 5.31, "neighbours": 2, "spins": "opposed", "J_meV": -4.94}, {"pair": "Nb–Nb", "distance_Å": 7.54, "neighbours": 2, "spins": "opposed", "J_meV": -0.09}, {"pair": "Nb–Nb", "distance_Å": 8.75, "neighbours": 4, "spins": "half opposed", "J_meV": 0.0}, {"pair": "Nb–Nb", "distance_Å": 9.22, "neighbours": 4, "spins": "parallel", "J_meV": 0.0}]}, "structure": {"cell": {"a": 8.212, "b": 5.306, "c": 7.539, "beta": 93.9}, "sites": [["Sr", "2a", 0, 0, 0], ["Nb", "2c", 0, 0, 0.5], ["P", "4i", 0.3657, 0, 0.7266], ["O", "4i", 0.2338, 0, 0.5688], ["O", "4i", 0.2976, 0, 0.9067], ["O", "8j", 0.0306, 0.2596, 0.2952]], "relaxed_in": "r²SCAN", "starting_structure": "a calculated one from the Alexandria database"}, "ground_state": {"method": "r²SCAN", "program": "dft", "energy_above_hull_meV_per_atom": 33, "magnetic_order": "antiferromagnetic"}, "notes_on_the_results": {"notes": ["All of one atom's couplings add up to: Nb +10.1 meV. In such a sum each counts as positive where it favours this order. In the model, parallel spins lie 9.9 meV per spin above this order, with the structure held.", "In the model this order is stable against every small turn, so no spiral, canting or other order lies lower.", "In one direction its order has next to no stiffness, since its layers or chains are hardly coupled or since couplings cancel, and a lone layer or chain of such spins never quite orders. So the Monte Carlo's figure is only an estimate: the temperature at which the order spreads across the finite sample that was simulated, or across one of its layers. Whether and where the real crystal orders would depend on its anisotropy and on quantum fluctuations, which are left out.", "The magnons are from linear spin-wave theory without anisotropy. The long waves' speed in the slowest direction couldn't be settled.", "The remaining notes are on the crystal's structure and ground state.", "Without a U, the gap in r²SCAN of a compound with moments on an open d shell can be several times too narrow."]}, "run_times": {"this_property": ["r²SCAN single point, 10 runs (24 atoms, spin-polarised): from 11 s (60 k-points) to 20 s (72 k-points) on 16 vCPUs (AMD EPYC), summing to 2.5 min.", "UppASD, classical Heisenberg Monte Carlo temperature scan with the model's ground state and spin waves (2 spins and 16 couplings per cell, supercells of some thousands of spins): 18 s on 16 vCPUs (Intel Xeon).", "Together these used 45 vCPU-minutes."]}}